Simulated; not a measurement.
{"formula": "In2Te2S", "space_group": "Imm2", "property": "spontaneous polarisation and its reversal", "method": {"name": "r²SCAN+rVV10, with a search for a non-polar structure from which the Berry phase could be followed, at 0 K", "program": "The DFT code, with our own scripts for that search", "known_error": "The error of these figures isn't known, since our tests against measurement counted no such run."}, "notes": ["Of two far references that were found, DFT was given only the one that a learned potential, PET-OMat, chose after relaxing each itself. No value here is the potential's.", "References were sought only in the crystal's primitive cell. An antipolar order that needs a larger cell wasn't tried, and could lie far lower, even below the crystal.", "The search can miss a real ferroelectric, as in our tests it did NaNO₂, which reverses by turning its groups.", "The values leave out spin–orbit coupling.", "The remaining notes are on the crystal's structure and ground state.", "The gap in r²SCAN+rVV10 is typically 20 to 30% too narrow, by our tests.", "With spin–orbit coupling a gap in r²SCAN+rVV10 is usually too narrow, so it needn't be nearer the real one than the gap without."], "caution": "Some of these results are doubtful; see the notes after them.", "structure": {"cell": {"a": 4.362, "b": 12.73, "c": 5.889}, "sites": [["In", "4d", 0, 0.1507, 0], ["Te", "4d", 0, 0.3532, 0.1906], ["S", "2a", 0, 0, 0.2505]], "relaxed_in": "r²SCAN+rVV10", "starting_structure": "a calculated one, made by putting other elements into a structure from the Materials Project or the Crystallography Open Database and relaxing it with the learned potential PET-OMat"}, "values": {"spontaneous_polarisation_μC_per_cm2": null, "switching_barrier_upper_bound_meV_per_atom": null, "polar_well_depth_upper_bound_meV_per_atom": null, "ideal_switching_field_upper_bound_MV_per_cm": null}, "ground_state": {"method": "r²SCAN+rVV10", "program": "dft", "energy_above_hull_meV_per_atom": 45, "magnetic_order": "none"}, "notes_on_the_results": {"notes": ["This run failed a check, so its figures are only in these notes, as calculated, and aren't given as values. The non-polar structure that was found is so distant that, without a firm path to it, it says little of the polar well.", "No polarisation or barrier is given. The reference is a non-polar structure halfway to the reversed crystal, but it has no gap, or one under 0.15 eV, in r²SCAN+rVV10 (whose gaps are usually too narrow). Each atom is taken straight to a nearby place of its kind in the reversed copy, so routes on which a group turns far, and most on which layers slide, aren't tried.", "Relaxed with its symmetry held, the reference has space group I4/mmm, and came out 257 meV per atom above the crystal.", "With its own axes and origin, it has a = 4.394 Å and c = 15.418 Å, with In at 4e (0, 0, 0.1559), Te at 4e (0, 0, 0.3401) and S at 2a (0, 0, 0).", "The search found only far references, which take a large shear, or a shift of over 1.2 Å for some atom or 0.56 Å as a root mean square. A real crystal may well not switch by so long a route."]}, "run_times": {"this_property": ["The learned potential PET-OMat, screening of polarisation-switching paths (5 atoms, 2 paths): 9 s on 4 vCPUs (Intel Xeon).", "r²SCAN+rVV10 relaxation (5 atoms, 64 k-points, 12 steps): 19 s on 4 vCPUs (AMD EPYC).", "r²SCAN+rVV10 relaxation, 2 runs (5 atoms): 9 s (576 k-points, 4 steps) and 12 s (243 k-points, 5 steps) on 16 vCPUs (AMD EPYC).", "r²SCAN+rVV10 single point (5 atoms, 576 k-points): 12 s on 4 vCPUs (AMD EPYC).", "Together these used 8.3 vCPU-minutes."]}}